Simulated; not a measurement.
{"formula": "Hf2SnC", "space_group": "P6_3/mmc", "property": "relaxed structure and ground state", "method": {"name": "PBE+D3", "program": "dft", "in_general": "The crystal is relaxed with density functional theory in a plane-wave PAW code, using PBE+D3, with spin. That is PBE, a GGA functional, with the D3(BJ) correction for dispersion forces. DFT starts from a learned potential's guess (PET-MAD or PET-OMat) where that lies near the starting structure, and from the starting structure too where the guess goes far. A few collinear magnetic orders are tried wherever a moment survives, and the relaxation keeps the starting symmetry unless such an order lowers it. All this is at 0 K, for perfectly ordered crystals, without zero-point energy, spin–orbit coupling or a Hubbard U."}, "structure": {"cell": {"a": 3.303, "c": 14.443}, "sites": [["Hf", "4f", "1/3", "2/3", 0.5855], ["Sn", "2c", "1/3", "2/3", 0.25], ["C", "2a", 0, 0, 0]], "relaxed_in": "PBE+D3", "starting_structure": "a calculated one from the Materials Project", "before_relaxation": {"space_group": "P6_3/mmc", "cell": {"a": 3.327, "c": 14.416}, "sites": [["Hf", "4f", "1/3", "2/3", 0.5844], ["Sn", "2c", "1/3", "2/3", 0.25], ["C", "2a", 0, 0, 0]]}}, "values": {"volume_Å3_per_atom": 17.05, "density_g_per_cm3": 11.87, "formation_energy_eV_per_atom": -0.817, "band_gap_eV": 0.0, "magnetic_order": "none"}, "notes_on_the_results": {"notes": ["Relaxed Hf₂SnC: space group P6_3/mmc, 8 atoms in the primitive cell, 17.05 Å³ per atom, 11.87 g/cm³", "Neighbours: Hf has 3 C at 2.27 Å, 3 Sn at 3.05 Å and 9 Hf (3 at 3.12 and 6 at 3.30 Å). Sn has 6 Hf at 3.05 Å and 6 Sn at 3.30 Å [anticuboctahedron]. C has 6 Hf at 2.27 Å [CHf₆ octahedron, angles 87 to 93°].", "Formation energy: −0.817 eV per atom, from hcp Hf (space group P6_3/mmc), white Sn (space group I4_1/amd; PBE+D3 puts this form 49 meV per atom lower than grey Sn) and graphite (space group P6_3/mmc).", "Magnetism: no moments. No lower state came from starting with parallel spins.", "Band gap (PBE+D3): none, so it is a metal. The density of states at the Fermi level, averaged over about 0.1 eV, is 0.39 per eV per atom."]}, "run_times": {"this_calculation": ["PBE+D3 single point, 5 runs (8 atoms): from 4 s (363 k-points, light settings) to 8 s (900 k-points) on 4 vCPUs (AMD EPYC), summing to 28 s.", "PBE+D3 relaxation, 2 runs (8 atoms): 7 s (363 k-points, 5 steps) and 16 s (900 k-points, 7 steps) on 4 vCPUs (AMD EPYC).", "PBE+D3 single point with band energies (8 atoms, 432 k-points, bands at 150 k-points): 10 s on 4 vCPUs (AMD EPYC).", "s-dftd3, D3 dispersion energies at several volumes (8 atoms): 1 s on 4 vCPUs (AMD EPYC).", "Together these used 4.1 vCPU-minutes."]}}